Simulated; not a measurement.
{"material": "amorphous SiO₂/largely crystalline HfO₂ with an oxide layer of 50% Li and 50% Mg", "family": "dipole layers between amorphous silica and largely crystalline hafnia", "design": {"dopant": "Li", "codopant": "Mg", "share": 50}, "added_cations_1e14_per_cm2": {"Li": 3.63, "Mg": 3.63}, "method": "Learned potentials made this structure. NEP89 quenched the two films, and PET-MAD relaxed them, and then, with every mass set to 25 u, melted the middle of the stack at 5000 K, held it at 3200 K for 4.5 ps, cooled it to 1400 K in 9 ps and then to 100 K, and relaxed it. r²SCAN at 500 eV (PAW, Γ point, dipole correction) then relaxed it for up to 12 steps, towards 0.12 eV/Å. Atoms tagged 0 stayed where the potentials put them, and those tagged 2 moved as one body. The undoped stacks' and crystalline oxides' values were calculated beforehand in the DFT code, with the same PAW files. A threshold shift is the vacuum step of a blank, which is the same stack with a layer of HfO₂, less this stack's.", "check_against_measurements": "This method missed its check: for six elements, differences between mean shifts were 0.32 V off, where 0.25 was allowed and predicting no change gives 0.44. That supports a large change's direction, and not its size. The other quantities are unchecked. No measured shift was compared for Li.", "limits": "There is no silicon channel, gate metal or fixed charge, and the layer was put at the interface by hand. The potentials have no explicit long-range electrostatics. PET-MAD's energies favour large dipoles more than r²SCAN's do, so it probably exaggerates differences between layers. The slab's free faces can set its gap. The melt's height is fixed by an assumed volume for each oxide, which the added thickness mostly repeats.", "note": "This is one small glass. Its step scatters from glass to glass by 0.6 to 1.2 V, depending on the layer, so only the mean of many is a prediction. A state's shares are as the DFT code divides it among the atoms, and another division would give other shares.", "zero_of_the_shifts": "The blank only adds HfO₂ to HfO₂, which should shift nothing, yet its vacuum step lies 0.26 ± 0.05 V from that of the stack with no layer, for an unknown cause. So the zero of these shifts is unsure by about that much, and those from the blank were mostly more negative than the measured ones.", "threshold_shift_of_all_cells_V": {"mean": -0.678, "standard_error": 0.085, "cells": 128, "mean_from_the_stack_with_no_layer": -0.414}, "r2SCAN": {"vacuum_step_hafnia_less_silica_eV": -0.511, "slab_gap_eV": 4.216, "highest_filled_state_shares": {"Si": 0.01, "O": 0.95, "Hf": 0.04, "Li": 0.01, "Mg": 0.0}, "lowest_empty_state_shares": {"Si": 0.0, "O": 0.4, "Hf": 0.6, "Li": 0.0, "Mg": 0.0}, "threshold_shift_V": -0.908, "largest_force_left_eV_per_angstrom": 0.293, "dopants": {"Li": {"effective_coordination_number": 2.7, "oxygen_bond_angstrom": 1.969, "share_of_its_oxygens_on_Si": 0.85, "share_of_its_oxygens_on_Hf": 0.46}, "Mg": {"effective_coordination_number": 4.15, "oxygen_bond_angstrom": 2.014, "share_of_its_oxygens_on_Si": 0.53, "share_of_its_oxygens_on_Hf": 0.71}}, "Si_O_Si_bridges": 41, "oxygens_on_one_Si": 14, "O_O_bonds": 0}, "structure_from_the_learned_potentials": {"cell_angstrom": [10.5, 10.5, 28.0], "elements": "Si O O Si Si Si Si O O Si Si O Si O O O O O O Si O O Si O O O O Si O Si O Si O O O O O O Si O O O Si O Si O Si Si O Si O Si Si O O Si O O O O O O O Si O Si O O O O O O O O O Hf Hf Hf O O O Hf O Hf O Hf O Hf Hf Hf O O O Hf O O Hf Hf O O Hf Hf O O O Hf O O Hf O O Hf O O O O O Hf Hf O O Hf O O Hf O O Hf Hf O O O O O O O O O O O Hf O O O Li O O Mg O Li Li Li O O Mg O Mg Mg", "tags": "00011000001101010111011001100101111101110100111110001101111001001010101012121222221222212211211211212121112211121121212211221222211121121121112211111111111111", "positions_angstrom": [[0.76, 0.581, 6.046], [4.452, 4.374, 8.212], [8.65, 3.185, 6.936], [2.33, 7.474, 13.547], [9.744, 4.963, 10.661], [4.683, 7.5, 6.746], [5.706, 1.906, 6.139], [0.191, 9.733, 6.753], [2.17, 0.05, 5.394], [8.631, 1.666, 6.346], [6.331, 6.867, 10.712], [4.758, 6.852, 10.394], [9.533, 9.768, 7.896], [0.241, 6.564, 16.865], [4.379, 6.017, 6.133], [0.819, 4.52, 11.096], [1.183, 1.844, 6.972], [2.597, 7.379, 15.133], [8.752, 4.012, 11.56], [8.534, 9.142, 15.24], [5.341, 3.475, 5.874], [5.644, 10.117, 9.472], [7.522, 4.548, 12.481], [3.704, 10.429, 7.649], [3.813, 7.754, 8.102], [6.387, 1.829, 15.188], [9.547, 6.473, 11.022], [9.352, 4.511, 7.539], [2.787, 3.875, 6.236], [3.528, 9.586, 11.9], [4.206, 8.718, 5.755], [7.404, 6.52, 14.724], [9.955, 10.086, 9.438], [8.101, 5.389, 13.737], [9.307, 0.788, 16.736], [7.724, 0.231, 10.942], [7.197, 1.58, 5.596], [6.674, 8.353, 11.304], [3.578, 3.469, 9.32], [6.61, 5.604, 11.64], [8.646, 0.603, 7.589], [3.377, 4.226, 10.762], [1.56, 3.396, 7.183], [2.054, 3.38, 8.728], [3.505, 7.556, 9.677], [3.602, 8.353, 12.945], [2.233, 5.369, 11.171], [5.728, 3.072, 14.346], [3.238, 8.999, 10.397], [7.62, 7.162, 7.894], [9.89, 1.242, 5.353], [4.726, 0.668, 8.679], [6.341, 9.904, 10.94], [6.646, 3.286, 12.979], [8.622, 8.436, 7.892], [9.384, 10.495, 10.93], [7.15, 6.714, 9.347], [4.043, 1.891, 9.637], [4.231, 2.674, 13.864], [9.582, 4.357, 9.135], [0.354, 4.46, 6.904], [9.755, 9.333, 11.946], [4.675, 0.869, 5.419], [4.265, 4.461, 6.588], [10.233, 1.182, 11.646], [3.661, 10.243, 6.024], [2.274, 6.534, 10.018], [8.454, 5.859, 7.31], [2.472, 0.193, 12.378], [5.608, 1.663, 7.756], [9.138, 10.311, 14.284], [6.298, 7.531, 7.007], [10.318, 4.912, 18.931], [6.585, 1.472, 22.645], [7.086, 0.268, 18.218], [5.147, 1.471, 21.119], [5.894, 1.43, 17.151], [10.403, 4.966, 21.115], [6.26, 10.22, 20.832], [9.03, 4.965, 22.583], [3.734, 6.726, 20.639], [10.397, 1.47, 21.116], [7.719, 6.16, 16.293], [5.145, 8.472, 21.124], [3.732, 10.224, 20.636], [7.733, 10.219, 22.217], [8.992, 3.211, 20.631], [3.856, 6.687, 18.559], [7.735, 6.719, 22.217], [7.736, 3.216, 22.215], [5.775, 4.48, 15.171], [7.771, 8.276, 18.488], [3.774, 8.476, 22.597], [1.116, 4.758, 17.01], [5.006, 6.45, 16.985], [8.985, 6.721, 20.632], [3.46, 10.034, 18.482], [8.973, 10.101, 18.41], [1.333, 8.471, 22.644], [2.106, 2.632, 17.32], [2.483, 6.721, 22.221], [9.055, 3.303, 18.486], [6.268, 3.219, 20.823], [9.965, 1.489, 19.034], [1.612, 10.389, 17.694], [3.555, 3.304, 18.547], [1.019, 3.218, 20.824], [6.591, 4.967, 22.644], [0.679, 1.306, 16.482], [7.022, 9.378, 15.718], [2.595, 8.114, 17.949], [2.484, 3.218, 22.218], [7.838, 5.158, 18.599], [10.303, 8.459, 18.945], [1.012, 6.72, 20.831], [4.867, 8.506, 19.008], [1.01, 10.222, 20.83], [9.053, 6.81, 18.285], [2.48, 10.222, 22.221], [9.026, 8.471, 22.587], [1.051, 1.793, 14.514], [0.52, 10.448, 13.379], [3.776, 1.471, 22.593], [3.741, 3.217, 20.635], [6.337, 4.815, 17.279], [6.26, 6.722, 20.833], [1.339, 4.968, 22.644], [10.397, 8.471, 21.117], [5.152, 4.968, 21.12], [10.192, 3.338, 16.767], [1.12, 9.933, 15.28], [8.499, 7.758, 14.286], [8.982, 10.221, 20.63], [5.023, 4.895, 19.021], [4.493, 1.425, 18.923], [6.586, 8.47, 22.647], [4.657, 10.248, 16.929], [5.906, 6.987, 14.387], [1.333, 1.474, 22.645], [7.306, 2.94, 17.554], [1.106, 8.448, 16.631], [2.455, 4.752, 15.539], [3.779, 4.97, 22.589], [9.026, 1.466, 22.59], [4.008, 1.609, 12.38], [2.423, 6.036, 12.656], [5.056, 10.321, 11.928], [6.234, 8.95, 17.538], [2.524, 5.121, 18.424], [0.588, 2.573, 10.913], [8.262, 1.302, 15.176], [5.588, 8.797, 14.576], [0.933, 8.202, 13.257], [9.486, 8.767, 16.539], [2.596, 3.0, 14.8], [4.83, 3.221, 17.082], [4.236, 5.955, 15.224], [9.641, 7.562, 12.584]]}, "structure_after_r2SCAN": {"cell_angstrom": [10.5, 10.5, 28.0], "elements": "Si O O Si Si Si Si O O Si Si O Si O O O O O O Si O O Si O O O O Si O Si O Si O O O O O O Si O O O Si O Si O Si Si O Si O Si Si O O Si O O O O O O O Si O Si O O O O O O O O O Hf Hf Hf O O O Hf O Hf O Hf O Hf Hf Hf O O O Hf O O Hf Hf O O Hf Hf O O O Hf O O Hf O O Hf O O O O O Hf Hf O O Hf O O Hf O O Hf Hf O O O O O O O O O O O Hf O O O Li O O Mg O Li Li Li O O Mg O Mg Mg", "tags": "00011000001101010111011001100101111101110100111110001101111001001010101012121222221222212211211211212121112211121121212211221222211121121121112211111111111111", "positions_angstrom": [[0.76, 0.581, 6.046], [4.452, 4.374, 8.212], [8.65, 3.185, 6.936], [2.449, 7.308, 13.49], [9.824, 4.872, 10.641], [4.683, 7.5, 6.746], [5.706, 1.906, 6.139], [0.191, 9.733, 6.753], [2.17, 0.05, 5.394], [8.631, 1.666, 6.346], [6.353, 6.753, 10.685], [4.786, 6.679, 10.344], [9.533, 9.768, 7.896], [0.281, 6.062, 16.606], [4.379, 6.017, 6.133], [0.864, 4.479, 11.183], [1.183, 1.844, 6.972], [2.63, 7.064, 15.062], [8.888, 3.842, 11.542], [8.585, 8.903, 15.06], [5.341, 3.475, 5.874], [5.668, 10.108, 9.444], [7.555, 4.338, 12.356], [3.704, 10.429, 7.649], [3.813, 7.754, 8.102], [6.558, 1.407, 14.795], [9.502, 6.355, 10.997], [9.352, 4.511, 7.539], [2.787, 3.875, 6.236], [3.632, 9.473, 11.919], [4.206, 8.718, 5.755], [7.435, 6.247, 14.597], [10.014, 10.114, 9.396], [8.126, 5.075, 13.667], [9.286, 0.384, 16.528], [7.783, 0.09, 10.922], [7.197, 1.58, 5.596], [6.646, 8.249, 11.27], [3.575, 3.433, 9.296], [6.692, 5.451, 11.546], [8.646, 0.603, 7.589], [3.438, 4.131, 10.761], [1.56, 3.396, 7.183], [2.054, 3.38, 8.728], [3.54, 7.438, 9.667], [3.718, 8.288, 13.031], [2.308, 5.265, 11.15], [5.817, 2.659, 14.049], [3.321, 8.842, 10.446], [7.62, 7.162, 7.894], [9.89, 1.242, 5.353], [4.726, 0.668, 8.679], [6.374, 9.816, 10.904], [6.687, 3.02, 12.677], [8.622, 8.436, 7.892], [9.446, 10.417, 10.907], [7.167, 6.668, 9.322], [4.038, 1.857, 9.639], [4.302, 2.301, 13.633], [9.582, 4.357, 9.135], [0.354, 4.46, 6.904], [9.911, 9.165, 11.76], [4.675, 0.869, 5.419], [4.265, 4.461, 6.588], [10.216, 1.069, 11.739], [3.661, 10.243, 6.024], [2.3, 6.414, 9.977], [8.454, 5.859, 7.31], [2.526, 0.052, 12.301], [5.608, 1.663, 7.756], [9.2, 10.021, 14.082], [6.298, 7.531, 7.007], [10.431, 4.307, 18.643], [6.742, 0.843, 22.337], [7.157, -0.275, 18.032], [5.304, 0.842, 20.811], [6.092, 0.768, 16.729], [10.56, 4.337, 20.807], [6.416, 9.59, 20.524], [9.187, 4.336, 22.275], [3.89, 6.097, 20.332], [10.554, 0.841, 20.808], [7.745, 5.83, 16.148], [5.302, 7.843, 20.817], [3.888, 9.595, 20.329], [7.889, 9.59, 21.909], [9.148, 2.581, 20.324], [3.908, 6.094, 18.275], [7.892, 6.089, 21.909], [7.893, 2.586, 21.907], [5.876, 4.043, 14.921], [7.892, 7.728, 18.285], [3.931, 7.847, 22.289], [1.192, 4.266, 16.769], [5.055, 5.856, 16.727], [9.142, 6.091, 20.324], [3.606, 9.449, 18.206], [9.034, 9.561, 18.161], [1.49, 7.842, 22.336], [2.226, 2.132, 16.975], [2.639, 6.091, 21.914], [9.133, 2.699, 18.171], [6.425, 2.59, 20.516], [10.186, 0.911, 18.714], [1.758, 9.886, 17.515], [3.717, 2.683, 18.23], [1.176, 2.589, 20.516], [6.748, 4.337, 22.337], [0.731, 0.809, 16.343], [7.073, 9.172, 15.565], [2.66, 7.549, 17.774], [2.641, 2.589, 21.91], [7.958, 4.536, 18.28], [10.449, 7.888, 18.602], [1.168, 6.091, 20.523], [4.995, 7.89, 18.709], [1.166, 9.592, 20.523], [9.122, 6.225, 18.018], [2.637, 9.592, 21.913], [9.183, 7.841, 22.279], [1.101, 1.453, 14.383], [0.638, 10.2, 13.256], [3.932, 0.842, 22.285], [3.898, 2.588, 20.328], [6.413, 4.24, 16.985], [6.417, 6.092, 20.525], [1.496, 4.339, 22.336], [10.553, 7.842, 20.809], [5.308, 4.339, 20.812], [10.268, 2.846, 16.481], [1.139, 9.554, 15.162], [8.485, 7.5, 14.126], [9.139, 9.592, 20.322], [5.149, 4.243, 18.693], [4.625, 0.813, 18.604], [6.743, 7.84, 22.339], [4.745, 9.632, 16.587], [5.925, 6.684, 14.278], [1.49, 0.845, 22.338], [7.372, 2.369, 17.229], [1.138, 7.99, 16.517], [2.555, 4.326, 15.316], [3.936, 4.34, 22.281], [9.182, 0.836, 22.282], [3.838, 1.6, 12.004], [2.663, 5.906, 12.606], [5.115, 10.244, 11.897], [6.351, 8.352, 17.32], [2.63, 4.505, 18.174], [0.013, 2.797, 12.23], [8.469, 1.099, 14.894], [5.423, 8.506, 14.549], [1.054, 7.978, 13.094], [9.533, 8.392, 16.311], [2.838, 2.473, 14.869], [4.9, 2.539, 16.679], [4.284, 5.496, 14.954], [9.718, 7.454, 12.499]]}, "run_times": ["melt and quench of 2 cells with the learned potential PET-MAD, 64 runs (158 atoms): 2,810 to 4,881 s each on 4 vCPUs (AMD EPYC, Intel Xeon).", "r²SCAN relaxation, 128 runs (158 atoms): 86 to 916 s each on 16 vCPUs (AMD EPYC, Intel Xeon).", "HSE06 single point, 4 runs (158 atoms): 367 to 1,049 s each on 16 vCPUs (AMD EPYC, Intel Xeon)."]}